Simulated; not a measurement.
{"formula": "ZnTc2O8", "space_group": "P-3m1", "property": "electric field gradients and quadrupole couplings", "method": {"name": "r²SCAN+rVV10", "program": "dft", "known_error": "In our tests on 74 crystals, 83 quadrupole couplings of various elements lay typically 10% from the measured ones, and within 25% four times in five, though small ones can be far off."}, "notes": ["The gradients are for atoms at rest. Vzz is the tensor's principal value of largest size. A coupling is the size of eQVzz/h, for the isotope's tabulated quadrupole moment Q (Stone, IAEA, INDC(NDS)-0833, 2021). A site's number counts its element's sites in the structure's order.", "The remaining notes are on the crystal's structure and ground state.", "The gap in r²SCAN+rVV10 is typically 20 to 30% too narrow, by our tests."], "values": {"sites": {"Zn": {"Vzz_1e21_V_per_m2": -0.011, "asymmetry": 0.0, "Vzz_axis": "along c", "isotope": "67Zn", "quadrupole_coupling_size_MHz": 0.034, "highest_NQR_line_MHz": 0.01}, "Tc": {"Vzz_1e21_V_per_m2": 1.01, "asymmetry": 0.0, "isotope": "99Tc", "quadrupole_coupling_size_MHz": 3.14, "highest_NQR_line_MHz": 0.524}, "O1": {"Vzz_1e21_V_per_m2": 3.19, "asymmetry": 0.0, "isotope": "17O", "quadrupole_coupling_size_MHz": 1.97, "highest_NQR_line_MHz": 0.592}, "O2": {"Vzz_1e21_V_per_m2": 5.45, "asymmetry": 0.18, "isotope": "17O", "quadrupole_coupling_size_MHz": 3.37, "highest_NQR_line_MHz": 1.0}}}, "structure": {"cell": {"a": 5.686, "c": 5.953}, "sites": [["Zn", "1a", 0, 0, 0], ["Tc", "2d", "1/3", "2/3", 0.2924], ["O", "2d", "1/3", "2/3", 0.5764], ["O", "6i", 0.1686, 0.8314, 0.198]], "relaxed_in": "r²SCAN+rVV10", "starting_structure": "a guess, made by putting other elements into another crystal's structure, and relaxing or resizing it with learned potentials"}, "ground_state": {"method": "r²SCAN+rVV10", "program": "dft", "energy_above_hull_meV_per_atom": 0, "magnetic_order": "none"}, "run_times": {"this_property": ["r²SCAN+rVV10 single point with electric field gradients (11 atoms, 336 k-points): 25 s on 4 vCPUs (Intel Xeon)."]}}